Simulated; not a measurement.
{"formula": "La2(SeO4)3", "space_group": "R-3c", "property": "band gap under pressure", "method": {"name": "r²SCAN, from cells of slightly less and more volume with the shape and atoms relaxed, at 0 K", "program": "dft", "known_error": "In our tests of r²SCAN on nine mostly stiff crystals without moments, the gap's dE/d ln V was on average 1.0 eV from the measured one and its dE/dP 7 meV per GPa, though a soft crystal's error per GPa can be many times that."}, "notes": ["The remaining notes are on the crystal's structure and ground state.", "The gap in r²SCAN is typically 20 to 30% too narrow, by our tests."], "caution": "Some of these results are doubtful; see the notes after them.", "structure": {"cell": {"a": 10.018, "c": 25.854}, "sites": [["La", "12c", 0, 0, 0.1426], ["Se", "18e", 0.2806, 0, 0.25], ["O", "36f", 0.0338, 0.2161, 0.9065], ["O", "36f", 0.0323, 0.2033, 0.1992]], "relaxed_in": "r²SCAN", "starting_structure": "a guess, made by putting other elements into another crystal's structure, and relaxing or resizing it with learned potentials"}, "values": {"gap_slope_with_pressure_meV_per_GPa": null, "gap_slope_with_log_volume_eV": null, "least_direct_gap_slope_with_log_volume_eV": null, "hydrostatic_bulk_modulus_GPa": null}, "ground_state": {"method": "r²SCAN", "program": "dft", "energy_above_hull_meV_per_atom": 31, "band_gap_eV": 5.25, "magnetic_order": "none"}, "notes_on_the_results": {"notes": ["Under pressure the structure rearranges, with atoms moving by up to 0.13 Å, so the numbers that follow may be far off, and don't count as results. With 2% less and more volume (steps of 0.02 in ln V), and the shape and atoms relaxed, the pressure changes by +0.31 and −0.84 GPa, which is a bulk modulus of 28.8 GPa. Each 1% of volume changes a by −0.19% and c by 1.38%. The r²SCAN gap changes by +24 meV when squeezed and by −67 meV when stretched. Those make no single slope. The squeezed side alone gives a dE/d ln V of −1.22 eV and the stretched side −3.33, and neither counts as a result. The least direct gap changes by +34 meV when squeezed and by −67 meV when stretched. Those make no single slope. The squeezed side alone gives a dE/d ln V of −1.68 eV and the stretched side −3.33, and neither counts as a result.", "Its elastic constants didn't settle whether the structure is mechanically stable, and these results are for it with its symmetry kept.", "The remaining notes are on the crystal's structure and ground state.", "The crystal lies 31 meV per atom above another structure of this formula, one built by analogy with a form of Pr₂S₃O₁₂, in space group C2/c."]}, "run_times": {"this_property": ["r²SCAN relaxation in a fixed cell, 5 runs (34 atoms, 4×4×4 k-mesh): from 26 s (4 steps) to 56 s (7 steps) on 16 vCPUs (AMD EPYC), summing to 3.4 min.", "r²SCAN single point with band energies, 3 runs (34 atoms, 16 k-points, bands at 22 k-points): 13 to 18 s each on 16 vCPUs (AMD EPYC), summing to 48 s.", "Together these used 67 vCPU-minutes."]}}